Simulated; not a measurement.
{"property": "adsorption energy", "adsorbate": "SiH4", "adsorbate_name": "silane", "adsorbate_formula": "H4Si", "surface": "graphite(0001)", "series": ["Adsorption of the hydrides of Si, P, S and Cl on graphite(0001), changing the element", "Adsorption of the chlorosilanes on graphite(0001), changing the number of Cl", "Adsorption of SiH4 on layered materials, changing the material"], "definition": "The energy of the slab with one adsorbate, less those of the relaxed clean slab and the free adsorbate, so that a negative one means binding. It has no zero-point, thermal or spin–orbit term.", "method": "Plane-wave PAW DFT, with a dipole correction and Gaussian smearing of 0.2 eV, extrapolated to none. r²SCAN+rVV10 relaxed the slabs at a cutoff of 570 eV with a shifted 3×3 mesh. rev-vdW-DF2 and RPBE-D3 are self-consistent single points on those structures, at 510 eV. D3 is the dftd3 library's, with zero damping for RPBE. The free adsorbate is in a box, at Γ with 0.01 eV of smearing. The DFT code's cutoffs are the middle of a smooth edge, and its single points have its search for lower electronic states. The slab's runs have no spin.", "slab": "The slab was cut from the bulk crystal, with 3 sheets. The lowest 2 are held. Its cell has 150 C, and one adsorbate on one side, which is 0.77 per nm².", "search": "The learned potential PET-MAD with D3 and another learned potential proposed poses from 208 starts and 48 further moves. DFT took a few steps in 9 trials, and went on to relax 4. The search was for the whole molecule, and didn't look for its reactions, whose products may lie much lower. Starts were put in contact, so a barrier may lie between the gas and a structure here.", "known_errors": "Against 9 measured energies of hydrocarbons, N₂ and CO on graphite or graphene, r²SCAN+rVV10 passed our check. It missed them by 0.01 eV on average (3% of their mean), and changes between like cases by 0.02 eV (7%). The other methods' errors in the energies were 6% in rev-vdW-DF2 and 6% in RPBE-D3. None of those adsorbates had Si, so this case counts as unchecked. In 76 adsorptions of molecules on silicon and, less often, its oxide and nitride, mostly weak ones, the mean differences from our values corrected to CCSD(T) were 8% (0.05 eV) for r²SCAN+rVV10, 10% for rev-vdW-DF2, 12% for ωB97M-V, 15% for RPBE-D3 and 17% for HSE06-D3. In 70 random cases, two searches that were at least as thorough as this one differed by over 0.05 eV in five (by up to 1.2 eV, or about 50%), and in a sixth only one of them found a minimum with the molecule whole. So a lower structure is missed in a few per cent or more. In 25 cases, 1.3 to 2 times the area moved the energy by 0.02 eV on average (1%), and 0.19 at most. In 27 cases on nine crystalline faces, a slab half as thick again moved it by 0.01 eV on average (1%) and 0.08 at most, but on rutile TiO₂(110) the thickness moved it by up to 0.3 eV (12%).", "adsorption_energy_eV": {"r²SCAN+rVV10": -0.23, "rev-vdW-DF2": -0.23, "RPBE-D3": -0.22}, "agreement": "The 3 functionals agree on the sign. They span 0.01 eV, or 4% of r²SCAN+rVV10's value.", "in_r²SCAN+rVV10": {"geometry": {"about": "A bond here is a distance within 0.4 Å of the sum of two covalent radii, or 0.3 Å with H.", "binding": "No atom of it is within bonding distance of the surface, and it has no ordinary hydrogen bond.", "pair_that_comes_nearest_to_a_bond_ang": {"adsorbate Si to surface C": 3.43}, "height_of_its_lowest_Si_over_the_outermost_C_ang": 3.41, "its_most_changed_bonds_free_and_adsorbed_ang": {"Si–H": [[1.481, 1.484], [1.481, 1.483], [1.481, 1.483], [1.481, 1.483]]}, "largest_move_in_the_slab_but_for_H_ang": {"C": 0.04}, "shortest_distance_to_its_periodic_images_ang": 9.85}, "parts_of_the_energy_eV": {"straining_the_slab": 0.0, "straining_the_adsorbate": 0.0, "joining_the_two_in_those_shapes": -0.23}, "rVV10's_term_within_the_whole_eV": -0.14, "bader_charges_e": {"net_on_the_adsorbate's_atoms": 0.0}, "dipole_of_the_free_adsorbate_debye": 0.0, "work_function_clean_and_covered_eV": [4.29, 4.32], "vibrations": {"about": "Harmonic and unscaled. The slab is fixed. Modes against the surface are rough, and those under 100 cm⁻¹ aren't listed.", "free_per_cm": [2243, 2243, 2242, 2233, 977, 977, 908, 907, 907], "adsorbed_per_cm": [2234, 2230, 2229, 2220, 975, 974, 907, 902, 902, 181, 177], "change_of_zero_point_energy_on_adsorption_eV": 0.03}, "other_relaxed_structures": [{"binding": "No atom of it is within bonding distance of the surface, and it has no ordinary hydrogen bond.", "energy_from_the_same_zero_eV": -0.2}], "structure": {"about": "In Å, from the slab's nearest atom, with z along the outward normal.", "cell_ang": [[12.274, 0.0, 0.0], [-6.137, 10.629, 0.0], [0.0, 0.0, 24.0]], "adsorbate": ["Si -1.21 -2.11 3.42", "H -1.18 -0.72 2.91", "H -1.21 -2.10 4.90", "H 0.00 -2.84 2.94", "H -2.43 -2.80 2.93"], "nearest_atoms_of_the_slab": ["C 0.00 0.00 0.00", "C 0.00 -1.42 -0.01", "C -1.23 0.71 0.00", "C -1.23 -2.13 -0.01", "C -2.45 -1.42 -0.01", "C -3.68 -2.13 0.00", "C -1.23 -3.54 -0.01", "C -2.45 0.00 0.00", "C 0.00 -4.25 0.00", "C 1.23 -3.54 0.00", "C 1.23 -2.13 0.00", "C -3.68 -3.54 0.00", "C -2.45 -4.25 0.00"]}}, "orbital_levels_from_the_vacuum_eV": {"about": "An empty level within 1.2 eV of the vacuum is left out.", "r²SCAN+rVV10": {"free_adsorbate": {"highest_filled": -8.83}}}, "runs_below": "They are those on the slab with its adsorbate, and any that ran out of memory. The references' had like inputs, and are left out with their warnings. The first steps were stopped after six on purpose, which the DFT code can call a failure.", "run_times": ["relaxations with a learned potential, and not DFT (155 atoms): 7 s on one shared H100.", "search for poses with the learned potential PET-MAD-S 1.6.0 and D3 (155 atoms): 1,700 s on 16 vCPUs (Intel Xeon).", "r²SCAN+rVV10 first steps from several poses in the DFT code, 3 runs (155 atoms): 250 to 1,184 s each on 8 vCPUs (AMD EPYC).", "r²SCAN+rVV10 relaxation, 4 runs (155 atoms): 99 to 1,698 s each on 8 vCPUs (AMD EPYC).", "r²SCAN+rVV10 forces at displaced structures, for vibrations, in the DFT code (155 atoms): 3,047 s on 8 vCPUs (AMD EPYC).", "r²SCAN+rVV10 single point, 2 runs (155 atoms): 158 to 270 s each on 8 vCPUs (AMD EPYC).", "rev-vdW-DF2 and RPBE single points (155 atoms): 103 s on 8 vCPUs (AMD EPYC)."]}